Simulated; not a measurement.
{"formula": "Ca6Pd5Au", "space_group": "Immm", "property": "relaxed structure and formation energy", "method": {"name": "r²SCAN", "program": "dft", "known_error": "On alloys and other crystals with few anions or none in our tests, it missed measured formation enthalpies by 0.05 eV per atom and volumes by 1.5% on average. Its competing phases and elements may have used any of our builds. Put on one zero, their energies agreed within 0.13 meV per atom in nine of ten, but about one magnetic run in fifty ended in another state."}, "notes": ["A learned potential took the relaxation's first steps, and DFT finished it. No distortion of lower symmetry was looked for, except any that an order of spins or orbitals brings, so the crystal may be unstable against one.", "The values with spin–orbit coupling rest on a further run, with no atom moved. All the others leave it out.", "The hull is built from a list of measured and predicted phases of these elements, in the same method. Most of those were relaxed by a learned potential and then loosely by DFT, which in a few left the potential's cell as it was.", "In our tests the cohesive energies of 22 transition metals missed by 0.4 eV per atom on average, and a compound carries its elements' errors in proportion.", "The states at the Fermi level are averaged over about 0.1 eV.", "A label such as Ca1 counts that element's sites, in the structure's order.", "The formation energy is relative to fcc Ca, fcc Pd (ferromagnetic in r²SCAN, unlike the real metal; the moments lower that metal by about 10 meV per Pd atom) and fcc Au.", "Our list of phases has no other structure of this formula, so none was compared."], "structure": {"cell": {"a": 4.968, "b": 7.077, "c": 14.9}, "sites": [["Ca", "4g", 0, 0.2459, 0], ["Ca", "8l", 0, 0.252, 0.3313], ["Pd", "2b", 0, 0.5, 0.5], ["Pd", "4i", 0, 0, 0.1662], ["Pd", "4j", 0.5, 0, 0.3334], ["Au", "2c", 0.5, 0.5, 0]], "relaxed_in": "r²SCAN", "before_relaxation": {"source": "a calculated one from the Alexandria database", "space_group": "Immm", "cell": {"a": 5.01, "b": 7.126, "c": 15.039}, "sites": [["Ca", "4g", 0, 0.2455, 0], ["Ca", "8l", 0, 0.2521, 0.3313], ["Pd", "2b", 0, 0.5, 0.5], ["Pd", "4i", 0, 0, 0.1664], ["Pd", "4j", 0.5, 0, 0.3334], ["Au", "2c", 0.5, 0.5, 0]]}}, "values": {"formation_energy_eV_per_atom": -0.696, "energy_above_hull_meV_per_atom": 14, "cohesive_energy_eV_per_atom": 3.73, "band_gap_eV": 0.0, "states_at_fermi_level_per_eV_per_atom": 0.25, "unenhanced_sommerfeld_coefficient_mJ_per_K2_per_mol_of_atoms": 0.58, "density_g_per_cm3": 6.15, "volume_Å3_per_atom": 21.83, "magnetic_order": "none", "formation_energy_with_spin_orbit_eV_per_atom": -0.691, "band_gap_with_spin_orbit_eV": 0.0, "states_at_fermi_level_with_spin_orbit_per_eV_per_atom": 0.25, "dimensions_of_bonding": 3, "is_polar": false, "nearest_neighbours_Å": {"Ca–Pd": 3.02, "Ca–Au": 3.07}, "neighbours": {"Ca1": "6 Pd (4 at 3.03 and 2 at 3.07 Å), 2 Au at 3.07 Å and 6 Ca (1 at 3.48, 4 at 3.53 and 1 at 3.60 Å)", "Ca2": "7 Pd at 3.02 to 3.07 Å, 1 Au at 3.08 Å and 6 Ca at 3.47 to 3.57 Å", "Pd1": "8 Ca (4 at 3.03 and 4 at 3.07 Å), 4 Pd at 3.51 Å and 2 Au at 3.54 Å", "Pd2": "8 Ca (2 at 3.03 and 6 at 3.04 Å) and 6 Pd (2 at 3.51, 2 at 3.52 and 2 at 3.54 Å)", "Pd3": "8 Ca (2 at 3.02, 4 at 3.06 and 2 at 3.07 Å), 2 Au at 3.51 Å and 4 Pd (2 at 3.52 and 2 at 3.54 Å)", "Au": "8 Ca (4 at 3.07 and 4 at 3.08 Å) and 6 Pd (4 at 3.51 and 2 at 3.54 Å)"}, "lowest_mixture_of_other_formulas": [{"formula": "Ca4Pd3Au", "space_group": "Pmm2", "share_of_atoms": 0.667, "formation_energy_eV_per_atom": -0.73, "structure_is_by_analogy": true}, {"formula": "CaPd", "space_group": "Cmcm", "share_of_atoms": 0.333, "formation_energy_eV_per_atom": -0.67, "structure_is_by_analogy": true}], "energy_above_that_mixture_meV_per_atom": 14}, "notes_on_the_results": {"notes": ["The relaxed crystal is itself among the listed phases, one from Alexandria.", "No lower state came from starting with parallel spins."]}, "run_times": {"relaxation_and_ground_state": ["The learned potential PET-MAD, first guess at the structure, which DFT may not use (12 atoms): 13 s on 4 vCPUs (AMD EPYC).", "r²SCAN single point, 5 runs (12 atoms): from 20 s (135 k-points, spin-polarised, light settings) to 30 s (320 k-points) on 4 vCPUs (AMD EPYC), summing to 2.0 min.", "r²SCAN relaxation (12 atoms, 144 k-points, 4 steps): 11 s on 16 vCPUs (AMD EPYC).", "r²SCAN single point with band energies (12 atoms, 200 k-points, bands at 162 k-points): 15 s on 16 vCPUs (AMD EPYC).", "r²SCAN single point with density of states (12 atoms, 72 k-points, 576-point k-mesh for the density of states): 10 s on 16 vCPUs (AMD EPYC).", "r²SCAN+SOC single point with density of states (12 atoms, 72 k-points, 576-point k-mesh for the density of states): 52 s on 16 vCPUs (AMD EPYC).", "Together these used 32 vCPU-minutes."]}}